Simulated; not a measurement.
{"formula": "La2Rh2PtSi3", "space_group": "Amm2", "property": "optical response and colour of a metal", "method": {"name": "r²SCAN", "program": "dft", "known_error": "In our tests on 21 metals, its reflectance near 633 nm missed the measured one by 4 percentage points in the median, but by 19 to 28 in copper, TiN and AuAl₂, and in an earlier test by 38 in VN."}, "notes": ["The spectrum is that of independent particles, without local fields or spin–orbit coupling. The free electrons' damping isn't calculated, but taken as 0.1 eV. The transitions between bands are smeared by 0.1 eV, and their lifetimes, which would smooth peaks and dips, are left out.", "A reflectance is a flat surface's at normal incidence, and the colour is that of its mirror reflection in daylight. They and ε are means over polarisations. The film is free-standing and has that mean ε, and the sunlight is AM1.5G. The sphere is far smaller than the wavelength, and a value for a range is a mean over photon energy. The dip is the lowest clear local minimum from 390 to 750 nm, and its place is only rough.", "r²SCAN misplaces the f levels of La, so the transitions from or to them are unreliable.", "The lowest plasmon is taken as the first energy at which ε₁ rises through zero with an ε₂ under 2, or under 5 if that zero is sharp. The strongest peak of energy loss can lie far higher. Over 8 eV ε₁ often grazes zero, so the plasmon can be many eV wide, and another zero could have counted. Its energy hasn't been tested against measurement."], "structure": {"cell": {"a": 4.166, "b": 4.196, "c": 17.469}, "sites": [["La", "2a", 0, 0, 0], ["La", "2b", 0.5, 0, 0.2059], ["Rh", "2a", 0, 0, 0.3541], ["Rh", "2b", 0.5, 0, 0.8542], ["Pt", "2a", 0, 0, 0.642], ["Si", "2a", 0, 0, 0.7832], ["Si", "2b", 0.5, 0, 0.4242], ["Si", "2b", 0.5, 0, 0.5655]], "relaxed_in": "r²SCAN", "starting_structure": "a guess, made by putting other elements into another crystal's structure, and relaxing or resizing it with learned potentials"}, "values": {"unscreened_plasma_energy_of_free_electrons_eV": 3.23, "least_unscreened_plasma_energy_over_polarisations_eV": 2.87, "polarisation_of_plasmon_and_onset": "along c", "lowest_plasmon_eV": 15.19, "interband_onset_eV": null, "reflectance_percent": {"450 nm": 40, "550 nm": 44, "633 nm": 49, "650 nm": 49}, "permittivity_at_633_nm": {"ε1": 1.5, "ε2": 14}, "dip_in_reflectance": {"wavelength_nm": 480, "reflectance_percent": 38}, "interband_ε2": {"0.5 eV": 62, "0.75 eV": 45, "1 eV": 29, "1.25 eV": 25, "1.5 eV": 20, "2 eV": 14, "3 eV": 12, "5 eV": 8.1}, "colour_CIELAB": {"L*": 72, "a*": 4, "b*": 5, "C*": 6}, "sunlight_absorbed_by_an_opaque_piece_percent": 47, "daylight_through_a_10_nm_film_percent": 34, "width_of_hyperbolic_range_eV": 0.0, "absorption_of_a_small_sphere_in_water_um2_per_um3": {"400 to 700 nm": 17, "700 to 1350 nm": 6.1}, "mean_interband_ε2_from_800_to_2500_nm": 34}, "ground_state": {"method": "r²SCAN", "program": "dft", "energy_above_hull_meV_per_atom": 0, "magnetic_order": "none"}, "notes_on_the_results": {"notes": ["The free electrons' plasma energy is 3.23 eV (3.4 along a, 2.9 along b and 3.4 along c). The plasmon is given for light polarised along c, where the crystal conducts best. That polarisation's ε₁ first rises through zero at 0.31 eV, but with an ε₂ of 127 that is too damped to count as a plasmon. The lowest zero that is sharp, or has little loss, is the plasmon at 15.19 eV.", "Up to 8 eV, the mean ε₂ of the transitions between bands has a local peak of 63 at 0.5 eV. For light polarised along c, the ε₂ of the transitions between bands is already over 1 at 0.3 eV, the lowest energy that is looked at, so no onset is given. A clear window, in which it stays under 1 just above the plasmon, is looked for only where the plasmon lies under 5 eV.", "At 633 nm, by axis, ε is 3.0 + 16i along a, 6.4 + 15i along b and −4.9 + 10i along c. Depending on the polarisation, it reflects 48% along a, 44% along b and 55% along c, a contrast of 11 points.", "The absorption of a small sphere of it in water has no strong, clear peak between 0.5 and 5 eV, but rises to 53 μm² per μm³ by 5 eV. The sphere's plasmon needs ε₁ near −3.5 and a small ε₂.", "From 0.53 eV to 2.23 eV, ε₁ is negative for one polarisation and positive for another, and that is the widest of several such stretches. But to count as hyperbolic it has to be larger in size than ε₂ in both, and no such range is 0.05 eV wide. Within that stretch it comes nearest at 1.92 eV, where ε is 2.8 + 16i along a, 6.3 + 15i along b and −5.7 + 11i along c."]}, "run_times": {"this_property": ["r²SCAN single point with independent-particle optics (8 atoms, 432 k-points, 216-point k-mesh for the optics, 128 bands, k·p interpolation between the k-points): 1.9 min on 4 vCPUs (AMD EPYC)."]}}